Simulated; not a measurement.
{"formula": "Sr6Au2P", "space_group": "Pnnm", "property": "plasma frequency and Fermi velocity", "method": {"name": "r²SCAN", "program": "The DFT code and BoltzTraP2 26.3.1", "known_error": "In our tests on 28 metals, its plasma frequencies missed the measured ones by 13% in the median and were mostly too high, most of all in the magnets Fe and FeSn, at 1.7 and 2.6 times the measured."}, "notes": ["BoltzTraP2 interpolated the bands from 364 irreducible k-points. The sums over the Fermi surface are at 300 K, without spin–orbit coupling. The plasma frequency is Drude's, unscreened. All electrons are taken to have one mean free path λ, which isn't calculated. Correlations that make electrons heavier are left out."], "values": {"plasma_frequency_eV": 1.96, "rms_fermi_velocity_1e5_m_per_s": 3.21, "resistivity_times_mean_free_path_1e-16_ohm_m2": 44.0, "lowest_plasma_frequency_eV": 1.74, "highest_plasma_frequency_eV": 2.27, "resistivity_times_mean_free_path_along_best_axis_1e-16_ohm_m2": 34.1, "resistivity_times_mean_free_path_along_worst_axis_1e-16_ohm_m2": 54.5}, "structure": {"cell": {"a": 7.281, "b": 7.773, "c": 13.169}, "sites": [["Sr", "4g", 0.2289, 0.1735, 0], ["Sr", "8h", 0.233, 0.6633, 0.162], ["Au", "4e", 0, 0, 0.1776], ["P", "2c", 0, 0.5, 0]], "relaxed_in": "r²SCAN", "starting_structure": "a calculated one from the Alexandria database"}, "ground_state": {"method": "r²SCAN", "program": "dft", "energy_above_hull_meV_per_atom": 60, "magnetic_order": "none"}, "notes_on_the_results": {"notes": ["The plasma frequency is 2.27 eV along a, 1.82 along b and 1.74 along c, with a root mean square of 1.96. On their own k-mesh, these sums have 0.59 states per eV and atom at the Fermi level.", "The resistivity times λ is 34.1 × 10⁻¹⁶ Ω m² along a, 48.7 along b and 54.5 along c, with a harmonic mean of 44.0."]}, "run_times": {"this_property": ["r²SCAN single point with band energies, 7 runs (18 atoms, 64 k-points): from 17 s (bands at 28 k-points) to 73 s (bands at 320 k-points) on 16 vCPUs (AMD EPYC), summing to 5.2 min.", "BoltzTraP2, band interpolation and Boltzmann transport, 4 runs (18 atoms): from 3 s (10 bands, 28 irreducible k-points) to 4 s (10 bands, 364 irreducible k-points) on 4 vCPUs (AMD EPYC), summing to 14 s.", "Together these used 85 vCPU-minutes."]}}